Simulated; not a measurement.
{"formula": "SrCl2", "space_group": "Fm-3m", "property": "the elastic constants, and the bulk, shear and Young's moduli", "method": {"name": "small strains, starting from the crystal as relaxed in BEEF-vdW", "program": "VASP 6.6.1", "run_in": "BEEF-vdW", "as_run": ["VASP strained the relaxed crystal, in BEEF-vdW."], "in_general": "The cell is strained slightly along each independent direction, its atoms are relaxed, and the elastic constants are read from the stresses, in the ground state's own method and magnetic order. The moduli are Hill's means for a dense polycrystal at 0 K. They say how a perfect crystal gives at first, and nothing of when it yields or breaks. Our DFT code, VASP or ABINIT gives the forces and stresses, and our own scripts fit the constants to them. Outside our DFT code they also relax the atoms, and they correct VASP's stress for its cutoff."}, "notes": ["VASP strained the relaxed crystal, in BEEF-vdW."], "caution": "Some of these results are doubtful; see the notes after them.", "values": {"bulk_modulus_in_GPa": 31, "shear_modulus_in_GPa": 12, "Young's_modulus_in_GPa": 32}, "structure": {"cell": {"a": 7.1}, "sites": [["Sr", "4a", 0, 0, 0], ["Cl", "8c", 0.25, 0.25, 0.25]], "relaxed_in": "BEEF-vdW", "starting_structure": "a measured one from the Crystallography Open Database"}, "notes_on_the_results": {"notes": ["Elastic constants in GPa (atoms relaxed under strains of about 1%): C₁₁ = 64.4, C₁₂ = 14.9, C₄₄ = 7.3.", "A polycrystal, by Hill's mean: bulk modulus 31.4 GPa, shear modulus 12.2 GPa, Young's modulus 32.5 GPa, Poisson's ratio 0.33. The crystal is so anisotropic that the mean is only a rough guide, since Reuss's and Voigt's bounds put the shear modulus between 10.2 and 14.3 GPa."]}, "run_times": {"this_calculation": ["The learned potential PET-OMat, finite-difference Hessian to precondition DFT's relaxation, 2 runs (3 atoms): 11 s each on 4 vCPUs (AMD EPYC).", "VASP, BEEF-vdW relaxation in a fixed cell for the elastic constants, 2 runs (3 atoms, 6×6×6 k-mesh): 57 s (2 steps) and 1.9 min (3 steps) on 16 vCPUs.", "Together these used 47 vCPU-minutes."]}}